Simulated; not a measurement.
{"formula": "MgMnSbO6", "space_group": "P-31c", "property": "plasma frequency and Fermi velocity", "method": {"name": "r²SCAN+U (U = 1.7 eV on Mn)", "program": "The DFT code and BoltzTraP2 26.3.1", "known_error": "In our tests on 28 metals, its plasma frequencies missed the measured ones by 13% in the median and were mostly too high, most of all in the magnets Fe and FeSn, at 1.7 and 2.6 times the measured."}, "notes": ["BoltzTraP2 interpolated the bands from 2340 irreducible k-points. The sums over the Fermi surface are at 300 K, without spin–orbit coupling. The plasma frequency is Drude's, unscreened. All electrons are taken to have one mean free path λ, which isn't calculated. Correlations that make electrons heavier are left out.", "These figures depend on the U, and this method can leave a real Mott insulator metallic.", "These are the figures of the magnetic order that is given, and can change much with that order.", "The remaining notes are on the crystal's structure and ground state.", "r²SCAN+U can choose the wrong magnetic order, or give one to a crystal that really has none."], "caution": "The crystal's structure or ground state is in some doubt; see the notes after the results.", "values": {"plasma_frequency_eV": 1.3, "rms_fermi_velocity_1e5_m_per_s": 1.15, "resistivity_times_mean_free_path_1e-16_ohm_m2": 37.1, "lowest_plasma_frequency_eV": 1.01, "highest_plasma_frequency_eV": 1.74, "resistivity_times_mean_free_path_along_best_axis_1e-16_ohm_m2": 21.3, "resistivity_times_mean_free_path_along_worst_axis_1e-16_ohm_m2": 58.7, "spin_polarisation_of_current_percent": 100}, "structure": {"cell": {"a": 5.049, "c": 8.756}, "sites": [["Mg", "2b", 0, 0, 0], ["Mn", "2c", "1/3", "2/3", 0.25], ["Sb", "2d", "2/3", "1/3", 0.25], ["O", "12i", 0.0133, 0.3585, 0.1319]], "relaxed_in": "r²SCAN+U (U = 1.7 eV on Mn)", "starting_structure": "a calculated one from the Alexandria database"}, "ground_state": {"method": "r²SCAN+U", "program": "dft", "energy_above_hull_meV_per_atom": 150, "magnetic_order": "ferromagnetic"}, "notes_on_the_results": {"notes": ["The plasma frequency is 1.01 eV in the ab plane and 1.74 along c, with a root mean square of 1.30.", "The resistivity times λ is 58.7 × 10⁻¹⁶ Ω m² in the ab plane and 21.3 along c, with a harmonic mean of 37.1.", "The mean plasma frequency is 1.30 eV for the majority spin and 0.00 eV for the minority spin, which add in squares. In these sums the two spins have 0.52 and 0.00 states per eV and atom. With one relaxation time, the current's spin polarisation is 100%, in favour of the majority spin.", "The remaining notes are on the crystal's structure and ground state.", "The crystal comes out as a metal with its U, which suits insulators: a U favours moments, and an order of charges or orbitals that would open a gap can be missed."]}, "run_times": {"this_property": ["r²SCAN+U single point with band energies, 13 runs (18 atoms, 600 k-points, spin-polarised): from 20 s (bands at 62 k-points) to 54 s (bands at 320 k-points) on 16 vCPUs (AMD EPYC), summing to 9.1 min.", "BoltzTraP2, band interpolation and Boltzmann transport, 5 runs (18 atoms, 6 bands): from 3 s (62 irreducible k-points) to 34 s (2,340 irreducible k-points) on 4 vCPUs, summing to 50 s.", "Together these used 2.5 vCPU-hours."]}}